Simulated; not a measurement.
{"formula": "PtAl", "space_group": "P2_13", "property": "surface energy and work function", "of": {"face": "(1 0 0)", "termination": "PtAl, with PtAl at 0.92 Å beneath it as cut"}, "method": {"name": "r²SCAN on a slab", "program": "dft", "known_error": "In our r²SCAN tests, work functions were 0.2 eV too low on average and up to 0.7 (37 faces of 16 crystals), and five elements' mean surface energies within 21% of measurement; compounds' are untested."}, "notes": ["The surface stress is rough: in our test on one face of a metal, it went from 0.8 to 1.9 N/m with the mesh and the thickness.", "The cut breaks 25.2 Pt–Al (2.60 to 2.63 Å), 16.8 Al–Al (3.02 Å) and 16.8 Pt–Pt (3.02 Å) bonds per nm², for the two new faces together.", "The slab is bare and stoichiometric. A learned potential (PET-OMat) chose its cut and starting positions, from which r²SCAN relaxed it. A reconstruction may have been missed, and no other thickness was tried.", "The values leave out spin–orbit coupling."], "caution": "The crystal's structure or ground state is in some doubt; see the notes after the results.", "values": {"surface_energy_J_per_m2": 1.55, "work_function_eV": 4.48, "tensile_surface_stress_averaged_over_directions_N_per_m": 1.9, "outer_atoms_move_out_from_slab_middle_A": {"Pt": -0.16, "Al": -0.13}}, "structure": {"cell": {"a": 4.879}, "sites": [["Pt", "4a", 0.0951, 0.0951, 0.0951], ["Al", "4a", 0.4059, 0.4059, 0.4059]], "relaxed_in": "r²SCAN", "starting_structure": "a calculated one from the Materials Project", "slab": {"atoms": 24, "thickness_A": 14.6, "surface_cell": {"a": 4.88, "b": 4.88, "gamma": 90.0}}}, "ground_state": {"method": "r²SCAN", "program": "dft", "energy_above_hull_meV_per_atom": 0, "magnetic_order": "none"}, "notes_on_the_results": {"notes": ["The remaining notes are on the crystal's structure and ground state.", "Learned potentials relaxed some other structures of this formula and put them higher, and DFT didn't calculate them, so one may still be lower.", "Spin–orbit coupling takes the ground state's density of states at the Fermi level from 0.14 to 0.17 per eV per atom."]}, "run_times": {"this_property": ["The learned potential PET-OMat, first guess at the structure, which DFT may not use (8 atoms): 7 s on 4 vCPUs (AMD EPYC).", "The learned potential PET-OMat, screening and relaxations of candidate slabs, 3 runs (at most 112 atoms): from 35 s (1 face) to 1.7 min (8 faces) on 16 vCPUs (AMD EPYC), summing to 3.4 min.", "r²SCAN relaxation in a fixed cell, 5 runs (cell with vacuum): from 87 s (24 atoms, 48 k-points, 4 steps) to 2.2 min (32 atoms, 36 k-points, 4 steps) on 16 vCPUs, summing to 9.0 min.", "r²SCAN single point, 5 runs (cell with vacuum): from 21 s (32 atoms, 64 k-points) to 42 s (24 atoms, 96 k-points) on 16 vCPUs (AMD EPYC), summing to 2.5 min.", "r²SCAN single point, 3 runs (8 atoms): from 55 s (1,536 k-points) to 1.8 min (1,824 k-points) on 4 vCPUs, summing to 4.2 min.", "Together these used 4.3 vCPU-hours.", "These runs were for 5 cuts of its faces together."]}}